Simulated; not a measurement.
{"formula": "Ca3Au2Ga9", "space_group": "Immm", "property": "Bader charges", "method": {"name": "r²SCAN, with Bader's analysis of the density", "program": "our DFT code", "known_error": "In our tests on over 100 crystals, our DFT code's and VASP's mean charges of an element differed by 0.01 e in the median, and by about 0.3 e at most, in perchlorates, where our DFT code's match a calculation with all the electrons."}, "notes": ["Sites are numbered by element in the order of the structure's list, and are given only where an element's atoms differ by 0.05 e or more.", "A Bader charge is not an oxidation state: in a salt it's usually smaller, and in an alloy it also counts how the atoms share the space.", "Our own script averages the atoms' charges, and gives any maximum of the density on a bond between two like atoms of a non-metal or metalloid to those atoms.", "Electrons between the atoms, as in an electride, count as an atom's unless the density has a maximum there.", "The values leave out spin–orbit coupling."], "structure": {"cell": {"a": 4.326, "b": 9.719, "c": 12.741}, "sites": [["Ca", "2a", 0, 0, 0], ["Ca", "4i", 0, 0, 0.3052], ["Au", "4h", 0, 0.1964, 0.5], ["Ga", "2d", 0.5, 0, 0.5], ["Ga", "8l", 0, 0.2785, 0.1436], ["Ga", "8l", 0, 0.3699, 0.3395]], "relaxed_in": "r²SCAN", "starting_structure": "a calculated one from the Alexandria database"}, "values": {"mean_charges_e": {"Ca": 1.36, "Au": -0.98, "Ga": -0.24}, "charges_of_unlike_sites_e": {"Ga1": 0.02, "Ga2": -0.19, "Ga3": -0.35}, "mean_basin_volumes_Å3": {"Ca": 13.7, "Au": 24.7, "Ga": 19.7}}, "ground_state": {"method": "r²SCAN", "program": "our DFT code", "energy_above_hull_meV_per_atom": 43, "magnetic_order": "none"}, "run_times": {"this_property": ["Our DFT code, r²SCAN single point with Bader charges (14 atoms, 324 k-points): 16 s on 16 vCPUs (AMD EPYC)."]}}